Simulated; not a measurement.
{"film": "amorphous In–Ga oxide (In:Ga = 2:1)", "defect": "one added H", "method": "Plane-wave PAW DFT in VASP 6.6.1, with the potentials In_d, Ga_d_GW, Zn, O and H, at 450 eV, in a periodic amorphous cell of about 72 metal atoms, made self-consistent at the one k-point (¼, ¼, ¼). Each run begins with a rough one in PBEsol, which in a charged cell gives a BRMIX warning, as it starts from neutral atoms. Every run is a single point at a structure that r²SCAN relaxed in our DFT code, in a cell that a learned potential had quenched. A defect's structure is a minimum from a search about one site. It needn't be the lowest there, nor its charge the stable one. The cell has one defect for about 100 O, and a uniform background cancels any charge. Its O are matched to the perfect film's by the least movement, which also names any vacant site, and a distance from the defect is from the nearest of that site and its H. r²SCAN and LAK are meta-GGAs, and HSE06 is a screened hybrid. A quadrupole coupling, as NMR sees it, is C_Q = eQV_zz/h, where V_zz is the largest principal value in size of the electric field gradient at the nucleus, with the atoms at rest and no spin. η is that tensor's asymmetry, from 0 to 1, and near 1 the sign of C_Q means little. Q is 2.85783 for ²H, −25.58 for ¹⁷O, 772 for ¹¹⁵In, 107 for ⁷¹Ga and 122 for ⁶⁷Zn, in mb (Pyykkö, Mol. Phys. 116, 1328, 2018), the last good to 8%. The cores are frozen, so their polarisation is left out. The atoms described are any H, any hydroxyl's O, the nearest metal to any H on metal and, where electrons are trapped, the nearby metal or pair of metals whose spheres gain most s electrons in r²SCAN. Beside an H, those must also match the metals that hold the electrons in our DFT code. If that leaves no O or no metal, the most changed one is added, which is that within 4 Å whose 1s level the defect moves most, up or down. In, Ga and Zn count as bonded to O within 2.65, 2.35 and 2.5 Å, and to H within 2.45, 2.2 and 2.25, and H to O within 1.3.", "film's_making": "The film is modelled by 8 cubic, periodic and stoichiometric cells of 180 atoms, with no surface and no hydrogen of their own. A learned potential cooled each from a melt, at 10 K/ps from 1,900 to 700 K, at no pressure. r²SCAN relaxed the cells to zero pressure, though a cube keeps a shear stress of about 1 GPa, and aged them: it put a vacancy (neutral, and +2) or a proton at each O, or a hydride beside each metal atom, relaxed, undid that and relaxed again, and kept any form that was over 0.04 eV lower with no O–O or metal–metal bond. A wider search can still find lower ones. A sputtered or ALD film isn't made so, and its structure may differ.", "known_errors": "Against PySCF's r²SCAN with all electrons in 11 small molecules, the gradients at In, Ga and Zn were on average 10 to 12% too small with the usual potentials, and 2 to 4% with semicore ones, which free the next s and p shells. With either they were about 4% too small at O, and 3% too large at H. In four cells of amorphous InGaZnO₄, semicore potentials raised In's by 10%, Ga's by 9% and Zn's by 4%. No value here is corrected for that. In five defects' cells with the usual potentials, a cutoff of 600 eV or four k-points moved an element's in r²SCAN by under 1% on average. No larger cell was tried, and no second code has repeated a film.", "lab_check": "Against seven measured couplings of Zn, Ga and O in crystalline oxides and hydroxides, r²SCAN's median miss was 20%, which misses our bar of 15%, LAK's 20% and HSE06's 18%. r²SCAN's were 20 to 26% too small at three Ga, 43% at the one Zn, and up to 17% too large at three O. With semicore potentials, which we tried afterwards, its median miss was 18%. We found none at In or H, or in a film.", "series": "Quadrupole couplings: added H atoms in amorphous In–Ga oxide (In:Ga = 2:1)", "cell": {"name": "cell 8, site 142", "atoms_with_no_defect": "In48 Ga24 O108", "side_Å": 13.11, "film's_density_g/cm³": 6.44}, "charge": "+1", "hydrogen_is": "a hydroxyl", "atoms_within_4_Å_of_the_defect_or_described_below,_by_their_numbers_in_this_cell,_xyz_in_Å": "H 180: 0.00 0.00 0.00; O 95: 0.83 0.04 0.55; O 165: -1.02 -0.17 -1.46; O 115: -1.25 -1.60 1.06; In 42: 0.81 -2.04 0.97; O 137: -0.01 2.40 0.14; In 14: 1.86 1.25 -0.93; In 39: 0.14 1.62 2.13; Ga 61: -2.29 -1.40 -0.45; Ga 70: 0.17 -0.40 -2.90; In 44: -1.31 2.07 -1.69; O 122: 1.99 -0.61 -2.21; O 88: 0.61 1.56 -2.65; O 117: -3.36 0.06 -0.03; O 170: 0.30 -3.27 -0.87; O 142: -0.08 -0.29 3.39; O 93: -2.00 1.24 2.64; O 151: 2.82 -2.26 0.00; In 20: -2.08 -0.91 2.87; O 156: 3.62 0.94 0.18; In 1: -3.21 1.99 1.14; O 150: 2.22 1.87 2.69", "nuclei": [{"nucleus": "²H of atom 180", "is": "a hydroxyl's H", "neighbours_(and_how_many_O_each_metal_has)": "nearest O at 0.998 and 1.79 Å; its O has In at 2.12 Å (6 O), In at 2.17 Å (6 O), In at 2.34 Å (6 O)", "C_Q_MHz": {"r²SCAN": 0.199, "LAK": 0.197, "HSE06": 0.2}, "η": {"r²SCAN": 0.08, "LAK": 0.09, "HSE06": 0.08}}, {"nucleus": "¹⁷O of atom 95", "is": "a hydroxyl's O", "neighbours_(and_how_many_O_each_metal_has)": "In at 2.12 Å (6 O), In at 2.17 Å (6 O), In at 2.34 Å (6 O); H at 0.998 Å", "from_the_defect_Å": 1.0, "in_the_perfect_film": "In at 2.08 Å (6 O), In at 2.12 Å (6 O), In at 2.19 Å (6 O)", "moved_from_there_Å": 0.76, "in_the_perfect_film_in_r²SCAN": {"C_Q_MHz": 2.5, "η": 0.69}, "C_Q_MHz": {"r²SCAN": -4.17, "LAK": -4.62, "HSE06": -4.06}, "η": {"r²SCAN": 0.5, "LAK": 0.4, "HSE06": 0.56}}, {"nucleus": "¹¹⁵In of atom 39", "is": "the most changed metal within 4 Å", "neighbours": "O at 2.14, 2.17, 2.19, 2.23, 2.30 and 2.34 Å; nearest metal In at 3.10 Å", "from_the_defect_Å": 2.68, "in_the_perfect_film": "O at 2.16, 2.19, 2.22, 2.22, 2.28 and 2.28 Å; nearest metal In at 3.13 Å", "moved_from_there_Å": 0.14, "in_the_perfect_film_in_r²SCAN": {"C_Q_MHz": -123, "η": 0.94}, "C_Q_MHz": {"r²SCAN": 52, "LAK": 53, "HSE06": 56}, "η": {"r²SCAN": 0.5, "LAK": 0.46, "HSE06": 0.46}}], "other_atoms_within_4_Å": {"columns": "the atom (and its neighbours), its distance from the defect in Å, C_Q in MHz in the perfect film in r²SCAN, the same here in r²SCAN, LAK and HSE06, and η here in r²SCAN", "rows": ["O 165 (InGa2) 1.79 4.91 3.98 3.73 4.18 0.66", "O 115 (In2Ga) 2.29 5.90 5.95 5.59 6.19 0.12", "In 42 (6 O) 2.40 295 208 205 215 0.19", "O 137 (In4) 2.41 1.50 2.06 1.85 2.19 0.25", "In 14 (6 O) 2.43 -218 240 238 252 0.81", "Ga 61 (5 O) 2.72 -6.7 8.3 8.5 8.7 0.77", "Ga 70 (5 O) 2.93 -9.5 -10.6 -10.6 -11.2 0.30", "In 44 (6 O) 2.98 114 123 122 130 0.35", "O 122 (In2Ga2) 3.04 -2.58 -2.41 -2.31 -2.46 0.98", "O 88 (In3Ga) 3.14 -2.06 -1.98 -1.87 -2.02 0.72", "O 117 (InGa2) 3.36 5.48 5.51 5.17 5.74 0.34", "O 170 (In3Ga) 3.39 -2.51 -2.57 -2.49 -2.63 0.20", "O 142 (In2Ga) 3.40 5.01 5.11 4.78 5.34 0.59", "O 93 (In4) 3.54 2.24 2.31 2.16 2.44 0.79", "O 151 (In3Ga) 3.62 -3.22 -3.37 -3.22 -3.49 0.35", "In 20 (6 O) 3.66 141 153 152 160 0.64", "O 156 (In2Ga) 3.75 2.77 3.82 3.53 4.03 0.61", "In 1 (5 O) 3.95 216 193 191 202 0.94", "O 150 (In2Ga2) 3.95 2.50 3.03 2.92 3.12 0.36"]}, "run_times": ["r²SCAN ground state, with core levels and field gradients, in VASP, 2 runs (180 to 181 atoms): 558 to 670 s each on 16 vCPUs (Intel Xeon).", "LAK ground state, with core levels and field gradients, in VASP (181 atoms): 985 s on 16 vCPUs (AMD EPYC).", "HSE06 ground state, with core levels and field gradients, in VASP (181 atoms): 3,617 s on 16 vCPUs (AMD EPYC)."]}